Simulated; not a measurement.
{"formula": "EuIrGe3", "space_group": "I4mm", "property": "relaxed structure and ground state", "method": {"name": "r²SCAN+D4", "program": "dft", "in_general": "The crystal is relaxed with density functional theory in a plane-wave PAW code, using r²SCAN+D4, with spin. That is r²SCAN, a meta-GGA functional, with the D4 correction for dispersion forces. DFT starts from a learned potential's guess (PET-MAD or PET-OMat) where that lies near the starting structure, and from the starting structure too where the guess goes far. A few collinear magnetic orders are tried wherever a moment survives, and the relaxation keeps the starting symmetry unless such an order lowers it. All this is at 0 K, for perfectly ordered crystals, without zero-point energy, spin–orbit coupling or a Hubbard U. D4 adds an attraction between pairs of atoms, whose strength goes by their elements, their numbers of neighbours and their estimated charges, and a term for triples. For many elements the pairs' strength can change abruptly with the number of neighbours, which put steps of up to 40 meV per atom in the energies of their measured crystals as we scaled the cells. Such steps turned up with Be, Na, Mg, K, Ca, Cr, Mn, Fe, Co, Ni, Rb, Sr, Tc, Ru, Pd, In, Sn, Cs, Ba, Eu, Re, Os, Tl and Pb, though seldom with some of them. Smaller ones, of up to about 7 meV per atom, also turned up with some of the other elements, most often Mo and W.", "caveats": ["r²SCAN puts Eu's filled 4f levels too high, which narrows the gap of a compound of divalent Eu or closes it, and its volume can be 5% too small. It also binds trivalent Eu too weakly, by about 0.6 eV for each Eu atom beyond its usual error, in our test against measurement."]}, "notes": ["r²SCAN puts Eu's filled 4f levels too high, which narrows the gap of a compound of divalent Eu or closes it, and its volume can be 5% too small. It also binds trivalent Eu too weakly, by about 0.6 eV for each Eu atom beyond its usual error, in our test against measurement.", "The dispersion term of r²SCAN+D4 can change abruptly with an atom's number of neighbours. As we scaled measured crystals' cells, this put steps of up to 4 meV per atom in the energies of some with Eu. We didn't check this crystal or its elements' references for such a step. One could make its cell and energy wrong."], "structure": {"cell": {"a": 4.409, "c": 10.023}, "sites": [["Eu", "2a", 0, 0, 0], ["Ir", "2a", 0, 0, 0.3465], ["Ge", "2a", 0, 0, 0.5839], ["Ge", "4b", 0, 0.5, 0.2414]], "relaxed_in": "r²SCAN+D4", "starting_structure": "a calculated one from the Materials Project", "before_relaxation": {"space_group": "I4mm", "cell": {"a": 4.472, "c": 10.135}, "sites": [["Eu", "2a", 0, 0, 0], ["Ir", "2a", 0, 0, 0.3474], ["Ge", "2a", 0, 0, 0.584], ["Ge", "4b", 0, 0.5, 0.2447]]}}, "values": {"volume_Å3_per_atom": 19.49, "density_g_per_cm3": 9.58, "formation_energy_eV_per_atom": -0.647, "band_gap_eV": 0.0, "magnetic_order": "antiferromagnetic", "net_spin_moment_μB_per_formula_unit": 0.0, "largest_atomic_spin_moment_μB": 6.75}, "notes_on_the_results": {"notes": ["Relaxed EuIrGe₃: space group I4mm, 5 atoms in the primitive cell, 19.49 Å³ per atom, 9.58 g/cm³", "Neighbours: Eu has 12 Ge (4 at 3.23, 4 at 3.27 and 4 at 3.40 Å) and 5 Ir (1 at 3.47 and 4 at 3.48 Å). Ir has 5 Ge (1 at 2.38 and 4 at 2.44 Å) and 5 Eu (1 at 3.47 and 4 at 3.48 Å). Ge1 has 1 Ir at 2.38 Å, 4 Ge at 2.71 Å and 4 Eu at 3.23 Å. Ge2 has 2 Ir at 2.44 Å (129° apart), 2 Ge at 2.71 Å and 4 Eu (2 at 3.27 and 2 at 3.40 Å) [4 more Ge at 3.12 Å].", "Formation energy: −0.647 eV per atom, from distorted bcc Eu (space group Cmme, antiferromagnetic in r²SCAN+D4), fcc Ir (space group Fm-3m) and Ge (space group Fd-3m).", "Magnetism: antiferromagnetic, with no net moment. Spins are opposed in half of the Eu–Eu pairs at 4.41 Å and in half at 5.90 Å. The spins form alternating (101) layers, 4.0 Å apart. The moments within atomic spheres, whose radii are about 0.4 of each atom's shortest bond and so grow with it, are Eu ±6.75 μB.", "This is the lowest state found from four collinear starts. On the structure relaxed from parallel spins, rougher runs with fewer k-points give the states these energies in meV per Eu, by the share of Eu–Eu pairs that are opposed: this order (half at 4.41 Å and half at 5.90 Å), −7.6; all at 4.41 Å and half at 5.90 Å, −7.2; none at 4.41 Å and all at 5.90 Å, −6.8; parallel, 0. With the full k-points, and relaxed only where that promised a gain, this state lies 8.3 meV per Eu below parallel spins. Relaxing this order promised next to no gain, so its structure is the one to which the parallel start relaxed.", "Band gap (r²SCAN+D4): none, so it is a metal. The density of states at the Fermi level, averaged over about 0.1 eV, is 0.46 per eV per atom."]}, "run_times": {"this_calculation": ["r²SCAN+D4 single point, 9 runs (spin-polarised): from 8 s (5 atoms, 5×5×5 k-mesh) to 40 s (10 atoms, 216 k-points, light settings) on 4 vCPUs (Intel Xeon), summing to 3.1 min.", "r²SCAN+D4 single point, 2 runs (10 atoms, spin-polarised): 16 s (256 k-points, light settings) and 52 s (512 k-points) on 16 vCPUs.", "r²SCAN+D4 relaxation (5 atoms, 400 k-points, spin-polarised, 6 steps): 33 s on 4 vCPUs (Intel Xeon).", "r²SCAN+D4 single point with band energies (10 atoms, 512 k-points, bands at 314 k-points, spin-polarised): 60 s on 16 vCPUs (AMD EPYC).", "Together these used 49 vCPU-minutes."]}}